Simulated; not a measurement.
{"formula": "C16H18Cs2N4O12V2", "space_group": "P-1", "property": "relaxed structure and formation energy", "method": {"name": "r²SCAN+rVV10", "program": "dft", "known_error": "On molecular and organic crystals with hydrogen in our tests, none with a Hubbard U, it put 14 formation energies 0.1 eV per atom below their measured enthalpies, and made volumes 5% too small, on average. Its competing phases and elements may have used one too. Put on one zero, their energies agreed within 0.13 meV per atom in nine of ten, but about one magnetic run in fifty ended in another state."}, "notes": ["The hull is built from a list of measured and predicted phases of these elements, in the same method. Most of those were relaxed by a learned potential and then loosely by DFT, which in a few left the potential's cell as it was.", "In our tests the cohesive energies of 22 transition metals missed by 0.4 eV per atom on average, and a compound carries its elements' errors in proportion.", "The formation energy leaves out zero-point energy, which matters with so much hydrogen.", "An organic compound can lie far above the hull and still keep, since its bonds change only over high barriers.", "The groups are judged by their atoms' distances, and leave out bonds to metals.", "A label such as C1 counts that element's sites, in the structure's order.", "Our list of phases has no other structure of this formula, so none was compared.", "The gap in r²SCAN+rVV10 is typically 20 to 30% too narrow, by our tests."], "values": {"formation_energy_eV_per_atom": -0.727, "energy_above_hull_meV_per_atom": 184, "cohesive_energy_eV_per_atom": 4.99, "band_gap_eV": 1.8, "gap_is_direct": false, "least_direct_gap_eV": 1.98, "density_g_per_cm3": 2.34, "volume_Å3_per_atom": 10.87, "magnetic_order": "none", "covalent_groups_of_non_metals_per_formula_unit": {"C16H10N4O4": 1, "H2O": 4}, "dimensions_of_bonding": 2, "is_polar": false, "nearest_neighbours_Å": {"O–H": 0.98, "C–H": 1.08, "C–O": 1.29, "C–N": 1.3, "C–C": 1.38, "V–O": 1.63, "Cs–O": 2.98}, "neighbours": {"Cs": "9 O at 2.98 to 3.44 Å and 2 C at 3.46 and 3.54 Å [1 more O at 3.74 Å]", "V": "4 O (2 at 1.63, 1 at 1.90 and 1 at 1.98 Å, the nearest two 110° apart) and 1 N at 2.14 Å [distorted VO₄N square pyramid]", "C1": "1 O at 1.29 Å, 1 N at 1.31 Å (O–C–N 123°) and 1 C at 1.48 Å", "C2, C3 and C4": "1 H at 1.08 to 1.09 Å and 2 C at 1.38 to 1.41 Å (C–C–C 119 to 121°)", "C5": "1 H at 1.09 Å, 2 C at 1.39 and 1.40 Å (C–C–C 120°) and 1 Cs at 3.46 Å", "C6": "1 H at 1.09 Å, 1 N at 1.30 Å and 1 C at 1.42 Å (N–C–C 124°)", "C7": "3 C (1 at 1.41 and 2 at 1.42 Å)", "C8": "1 O at 1.32 Å and 2 C at 1.40 and 1.42 Å", "O1": "2 H at 0.98 Å (105° apart) and 2 Cs at 3.32 and 3.35 Å (Cs–O–Cs 114°)", "O2": "1 C at 1.29 Å, 1 V at 1.98 Å (C–O–V 118°) and 1 Cs at 3.26 Å", "O3": "1 V at 1.63 Å and 2 Cs at 2.98 and 3.00 Å", "O4": "2 H at 0.98 Å (109° apart) and 1 Cs at 3.15 Å", "O5": "1 C at 1.32 Å, 1 V at 1.90 Å (C–O–V 133°) and 2 Cs at 3.25 and 3.44 Å", "O6": "1 V at 1.63 Å and 1 Cs at 3.13 Å", "N1": "1 C at 1.31 Å and 1 N at 1.38 Å (C–N–N 108°)", "N2": "1 C at 1.30 Å, 1 N at 1.38 Å (C–N–N 115°) and 1 V at 2.14 Å", "H1": "1 O at 0.98 Å, facing 1 O at 1.74 Å (O–H···O 166°)", "H2": "1 O at 0.98 Å, facing 1 N at 1.83 Å (O–H···N 175°)", "H3, H4, H6, H8 and H9": "1 C at 1.08 to 1.09 Å", "H5 and H7": "1 O at 0.98 Å, facing 1 O at 1.82 to 1.86 Å (O–H···O 152 to 163°)"}, "shortest_distances_of_other_pairs_Å": {"Cs–N": 3.96, "Cs–V": 3.98}, "lowest_mixture_of_other_formulas": [{"formula": "(NH4)2CO3·H2O", "space_group": "Pnma", "share_of_atoms": 0.315, "formation_energy_eV_per_atom": -0.855, "structure_is_from": "OQMD"}, {"formula": "C", "share_of_atoms": 0.269}, {"formula": "CsVO3", "space_group": "Pbcm", "share_of_atoms": 0.185, "formation_energy_eV_per_atom": -2.592, "structure_is_from": "the Materials Project"}, {"formula": "NH3·H2O", "space_group": "Pbca", "share_of_atoms": 0.13, "formation_energy_eV_per_atom": -0.675}, {"formula": "NH4CH2O2N", "space_group": "Ibam", "share_of_atoms": 0.102, "formation_energy_eV_per_atom": -0.731, "structure_is_from": "the Materials Project"}], "energy_above_that_mixture_meV_per_atom": 184}, "structure": {"cell": {"a": 7.274, "b": 9.135, "c": 10.019, "alpha": 65.08, "beta": 82.89, "gamma": 76.58}, "sites": [["Cs", "2i", 0.1939, 0.2226, 0.4532], ["V", "2i", 0.2865, 0.7496, 0.7323], ["C", "2i", 0.071, 0.5525, 0.965], ["C", "2i", 0.1818, 0.098, 0.0117], ["C", "2i", 0.1894, 0.9941, 0.1616], ["C", "2i", 0.3146, 0.1957, 0.9489], ["C", "2i", 0.3272, 0.9892, 0.2481], ["C", "2i", 0.4125, 0.7016, 0.0353], ["C", "2i", 0.4529, 0.1964, 0.0348], ["C", "2i", 0.4582, 0.0926, 0.1874], ["O", "2i", 0.0455, 0.6284, 0.3076], ["O", "2i", 0.089, 0.6164, 0.8233], ["O", "2i", 0.155, 0.8706, 0.5922], ["O", "2i", 0.2661, 0.4882, 0.5531], ["O", "2i", 0.4148, 0.9112, 0.7267], ["O", "2i", 0.451, 0.6219, 0.6867], ["N", "2i", 0.1708, 0.5768, 0.0509], ["N", "2i", 0.2922, 0.6777, 0.9643], ["H", "2i", 0.0698, 0.4171, 0.6552], ["H", "2i", 0.0866, 0.6047, 0.2201], ["H", "2i", 0.0736, 0.1029, 0.9442], ["H", "2i", 0.0888, 0.9136, 0.2121], ["H", "2i", 0.2189, 0.5588, 0.4545], ["H", "2i", 0.313, 0.2755, 0.8323], ["H", "2i", 0.3425, 0.5452, 0.581], ["H", "2i", 0.3322, 0.9082, 0.3645], ["H", "2i", 0.4128, 0.6362, 0.1548]], "relaxed_in": "r²SCAN+rVV10", "before_relaxation": {"source": "a measured one from the Crystallography Open Database", "space_group": "P-1", "cell": {"a": 7.431, "b": 9.242, "c": 10.145, "alpha": 64.38, "beta": 83.91, "gamma": 77.95}, "sites": [["Cs", "2i", 0.2016, 0.2224, 0.4448], ["V", "2i", 0.2822, 0.7511, 0.7325], ["C", "2i", 0.0709, 0.5529, 0.9651], ["C", "2i", 0.1909, 0.094, 0.0161], ["C", "2i", 0.2007, 0.989, 0.1648], ["C", "2i", 0.321, 0.1936, 0.9538], ["C", "2i", 0.3367, 0.9849, 0.2498], ["C", "2i", 0.4084, 0.7027, 0.0328], ["C", "2i", 0.4581, 0.1938, 0.0388], ["C", "2i", 0.4658, 0.0886, 0.1895], ["O", "2i", 0.0385, 0.6265, 0.3083], ["O", "2i", 0.0865, 0.617, 0.8234], ["O", "2i", 0.1566, 0.8678, 0.589], ["O", "2i", 0.2726, 0.4873, 0.5467], ["O", "2i", 0.4067, 0.9167, 0.7237], ["O", "2i", 0.4429, 0.6264, 0.6914], ["N", "2i", 0.1682, 0.5767, 0.0509], ["N", "2i", 0.2901, 0.6795, 0.9625], ["H", "2i", 0.06, 0.414, 0.656], ["H", "2i", 0.068, 0.612, 0.227], ["H", "2i", 0.0962, 0.0972, 0.9585], ["H", "2i", 0.1127, 0.9196, 0.208], ["H", "2i", 0.223, 0.56, 0.465], ["H", "2i", 0.3174, 0.2626, 0.852], ["H", "2i", 0.337, 0.542, 0.572], ["H", "2i", 0.3428, 0.9109, 0.3502], ["H", "2i", 0.4071, 0.6488, 0.1365]]}}, "measured": ["Measured at 150 K: a = 7.431 Å, b = 9.242 Å, c = 10.145 Å, α = 64.38°, β = 83.91° and γ = 77.95° (Inorganic Chemistry, 2013; COD 4335545). The relaxed volume is 4.4% smaller. In the measured cell, the relaxed fractional coordinates put every atom but H within 0.10 Å of its measured place, and every H within 0.22 Å. A measured place of H is often rough, above all where it was found with X-rays, which hardly see H and put it too near the atom that it is bonded to."], "notes_on_the_results": {"notes": ["DFT reaches this structure both by itself and after a learned potential has taken the relaxation's first steps. No distortion of lower symmetry was looked for, except any that an order of spins or orbitals brings, so the crystal may be unstable against one.", "The strongest bonds, judged by their lengths, form layers and separate H₂O groups, and the shortest contact between those is O–H at 1.74 Å. Between atoms other than H it is O–O at 2.70 Å.", "The formation energy is relative to bcc Cs, bcc V, graphite, O₂ molecules, N₂ molecules and H₂ molecules.", "No moments survive from a start with parallel spins.", "The band gap is indirect, from a point near k = (0.35, 0.24, 0.34) to the zone-boundary point k = (0, 0.5, 0.5). The least direct gap lies at a point near k = (0.11, 0.4, 0.47). Here k is in the reciprocal axes of the conventional cell."]}, "run_times": {"relaxation_and_ground_state": ["The learned potential PET-OMat, first guess at the structure, which DFT may not use (54 atoms): 23 s on 4 vCPUs (AMD EPYC).", "r²SCAN+rVV10 single point, 3 runs (54 atoms): from 16 s (18 k-points, spin-polarised) to 25 s (72 k-points) on 16 vCPUs (AMD EPYC), summing to 60 s.", "r²SCAN+rVV10 relaxation, 3 runs (54 atoms): from 16 s (24 k-points, 2 steps) to 40 s (18 k-points, 14 steps) on 16 vCPUs (AMD EPYC), summing to 80 s.", "r²SCAN+rVV10 single point with band energies, 3 runs (54 atoms, 24 k-points): from 16 s (bands at 15 k-points) to 32 s (bands at 60 k-points) on 16 vCPUs (AMD EPYC), summing to 75 s.", "Together these used 59 vCPU-minutes."]}}